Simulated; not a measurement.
{"formula": "ZnSiP2", "space_group": "I-42d", "property": "large polarons", "method": {"name": "r²SCAN, by Fröhlich's model and Feynman's solution of it, from the band masses, the Born charges and the vibrations at Γ", "program": "dft", "known_error": "In our tests on six simple semiconductors and halides, the electrons' coupling lay within 20% of the value that follows from measurements in five (listed by Devreese, arXiv:cond-mat/0004497) and was half of it in CuCl (whose measured phonon we took from memory), and holes, edges of d or f bands and compounds of Pb, Bi or Po weren't tested."}, "notes": ["Masses are in electron masses, at the polar phonons' energy from each band edge, and α is the Fröhlich coupling. The model leaves out short-range forces, which can trap a carrier whatever its α.", "Here k is in the reciprocal vectors of the cell that is given.", "The remaining notes are on the crystal's structure and ground state.", "The gap in r²SCAN is typically 20 to 30% too narrow, by our tests."], "values": {"electron_frohlich_coupling": 0.169, "electron_polaron_binding_meV": 8.7, "electron_polaron_mass_m_e": 0.38, "hole_frohlich_coupling": 0.173, "hole_polaron_binding_meV": 8.9, "hole_polaron_mass_m_e": 0.45, "mean_longitudinal_polar_phonon_meV": 51}, "structure": {"cell": {"a": 5.377, "c": 10.466}, "sites": [["Zn", "4a", 0, 0, 0], ["Si", "4b", 0, 0, 0.5], ["P", "8d", 0.2668, 0.25, 0.125]], "relaxed_in": "r²SCAN", "starting_structure": "a calculated one from the Open Quantum Materials Database"}, "ground_state": {"method": "r²SCAN", "program": "dft", "energy_above_hull_meV_per_atom": 0, "magnetic_order": "none"}, "notes_on_the_results": {"notes": ["ε∞ is 9.49 and ε₀ is 11.2, and 1/ε∞ − 1/ε₀, as a mean over directions, is 0.0163. The longitudinal polar modes that screen most lie between 33 and 63 meV.", "Electrons, at Γ: the conductivity mass is 0.36, and α uses ⟨√m⟩² = 0.40. Summed over the polar modes, α is 0.17, and with a mean phonon of 52 meV the length √(ħ/2mω) is 13.6 Å. The polaron is bound by 8.7 meV, and its mass is 0.38. With the band's anisotropy, the coupling adds to the polaron's mass, to first order, as α = 0.19 would in a round band. By direction and band, the masses run from about 0.25 to 1.3 or more, so one mass stands for them only roughly. Another valley at a point near k = (0.16, 0, 1), 0.07 eV further from the gap, is left out.", "Holes, at Γ: the conductivity mass is 0.44, and α uses ⟨√m⟩² = 0.41. Summed over the polar modes, α is 0.17, and with a mean phonon of 51 meV the length √(ħ/2mω) is 13.5 Å. The polaron is bound by 8.9 meV, and its mass is 0.45. By direction and band, the masses run from about 0.19 to 0.59 or more, so one mass stands for them only roughly.", "Each band within 0.12 eV of an edge is calculated out to 0.4 Å⁻¹ from it, and interpolated smoothly between the calculated directions. The conductivity mass is from the carriers' mean squared speed in those bands, by Boltzmann's weights. Their kT is set to two fifths of the phonons' energy, so that a parabolic band's current would be carried at that energy.", "For the coupling and the range of masses, a band is taken as a parabola in each direction, which understates α and the polaron's mass where it flattens further out. Where it doesn't reach the phonons' energy, the parabola is fitted where it comes nearest to that, and is rough. In the coupling, a split-off band counts by its Boltzmann factor at 300 K, or is left out if it's over 0.04 eV away and flat in some direction. A polaron's mass is the conductivity mass times the factor that Feynman's whole solution gives for the ellipsoid that best fits its band."]}, "run_times": {"this_property": ["r²SCAN DFPT Γ-point phonons, permittivity and Born charges with their ground state (8 atoms, 5×5×5 k-mesh, 6×6×6 k-mesh for the field's response in a reduced basis): 58 s on 16 vCPUs (AMD EPYC).", "r²SCAN single point with band energies, 5 runs (8 atoms, 75 k-points): from 4 s (bands at 8 k-points) to 5 s (bands at 10 k-points) on 4 vCPUs (AMD EPYC), summing to 23 s.", "Together these used 17 vCPU-minutes."]}}